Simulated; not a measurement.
{"formula": "MnCoGa2", "space_group": "P4/mmm", "property": "Bader charges", "method": {"name": "r²SCAN, with Bader's analysis of the density", "program": "our DFT code", "known_error": "In our tests on over 100 crystals, our DFT code's and VASP's mean charges of an element differed by 0.01 e in the median, and by about 0.3 e at most, in perchlorates, where our DFT code's match a calculation with all the electrons."}, "notes": ["A Bader charge is not an oxidation state: in a salt it's usually smaller, and in an alloy it also counts how the atoms share the space.", "Our own script averages the atoms' charges, and gives any maximum of the density on a bond between two like atoms of a non-metal or metalloid to those atoms.", "Electrons between the atoms, as in an electride, count as an atom's unless the density has a maximum there.", "The remaining notes are on the crystal's structure and ground state.", "r²SCAN puts the magnetic metals Cr, Fe and Co too low in energy beside many of their compounds, so one that has been made can seem unstable, most of all where that element is among its competing phases.", "r²SCAN can give a metal moments that are too large, or that the real one lacks, and can choose the wrong order."], "values": {"mean_charges_e": {"Mn": 0.3, "Co": -0.35, "Ga": 0.02}, "mean_basin_volumes_Å3": {"Mn": 12.6, "Co": 12.0, "Ga": 13.3}}, "structure": {"cell": {"a": 2.808, "c": 6.494}, "sites": [["Mn", "1a", 0, 0, 0], ["Co", "1b", 0, 0, 0.5], ["Ga", "2h", 0.5, 0.5, 0.2746]], "relaxed_in": "r²SCAN", "starting_structure": "a calculated one from the Alexandria database"}, "ground_state": {"method": "r²SCAN", "program": "our DFT code", "energy_above_hull_meV_per_atom": 49, "magnetic_order": "ferrimagnetic"}, "run_times": {"this_property": ["Our DFT code, r²SCAN single point with Bader charges (4 atoms, 4,046 k-points, spin-polarised): 65 s on 4 vCPUs (AMD EPYC)."]}}